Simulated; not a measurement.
{"formula": "MnPt3O6", "space_group": "Cmmm", "property": "electric field gradients and quadrupole couplings", "method": {"name": "r²SCAN+U (U = 1.7 eV on Mn)", "program": "dft", "known_error": "In our tests on 74 crystals, none a known magnet or with a U, 83 quadrupole couplings lay typically 10% from the measured ones, but small ones can be far off, and in four salts with nearly degenerate d orbitals Fe's Mössbauer splittings were mostly 1.6 to 3 times too large."}, "notes": ["The gradients are for atoms at rest. Vzz is the tensor's principal value of largest size. A coupling is the size of eQVzz/h, for the isotope's tabulated quadrupole moment Q (Stone, IAEA, INDC(NDS)-0833, 2021). A site's number counts its element's sites in the structure's order.", "Spin–orbit coupling is left out, which can move the gradients at and beside Pt. In our tests it moved some heavy elements' by next to nothing, and Bi's in Bi₂Se₃ by over half.", "The gradients are those of the magnetic state, whose order, uneven filling of the orbitals or slight distortion can give a site a gradient or an asymmetry that the structure's symmetry forbids. Where it makes a site's atoms differ, the largest is given. An NQR line leaves out the hyperfine field of that order, which would split it.", "The remaining notes are on the crystal's structure and ground state.", "In our tests on oxides of divalent Mn or Ni, the gap in r²SCAN with a U was mostly too narrow, by up to 1.8 eV.", "r²SCAN+U can choose the wrong magnetic order, or give one to a crystal that really has none."], "caution": "Some of these results are doubtful; see the notes after them.", "values": {"sites": {"Mn": {"Vzz_1e21_V_per_m2": 5.22, "asymmetry": 0.71, "Vzz_axis": "along a", "isotope": "55Mn", "quadrupole_coupling_size_MHz": 41.7, "highest_NQR_line_MHz": 11.6}, "Pt1": {"Vzz_1e21_V_per_m2": null}, "Pt2": {"Vzz_1e21_V_per_m2": null}, "O1": {"Vzz_1e21_V_per_m2": -13.2, "asymmetry": 0.6, "isotope": "17O", "quadrupole_coupling_size_MHz": 8.2, "highest_NQR_line_MHz": 2.32}, "O2": {"Vzz_1e21_V_per_m2": -11.4, "asymmetry": 0.17, "isotope": "17O", "quadrupole_coupling_size_MHz": 7.08, "highest_NQR_line_MHz": 2.11}}}, "structure": {"cell": {"a": 7.153, "b": 10.042, "c": 3.185}, "sites": [["Mn", "2a", 0, 0, 0], ["Pt", "2b", 0.5, 0, 0], ["Pt", "4f", 0.25, 0.25, 0.5], ["O", "4j", 0, 0.1534, 0.5], ["O", "8p", 0.2102, 0.372, 0]], "relaxed_in": "r²SCAN+U (U = 1.7 eV on Mn)", "starting_structure": "a calculated one from the Materials Project"}, "ground_state": {"method": "r²SCAN+U", "program": "dft", "energy_above_hull_meV_per_atom": 0, "magnetic_order": "antiferromagnetic"}, "notes_on_the_results": {"notes": ["In 10²¹ V/m², Vzz comes out as −3.95 (asymmetry 0.67) at Pt1 and −11.4 (asymmetry 0.94) at Pt2. That isn't given as a value, since it's what is left of large parts that cancel, on which our codes have disagreed.", "By Löwdin's projections, Mn's d orbitals hold 5.19 electrons, and dxy + dx²−y² − (dxz + dyz)/2 − dz² is +0.03, with z along the axis of Vzz. These counts move charge from anions to cations, so they compare only between sites with like neighbours, and to about 0.03 electron. A positive imbalance makes Vzz more positive, but uneven p orbitals, which aren't counted, often outweigh it.", "Where the asymmetry is near 1, Vzz's sign and axis say little.", "The remaining notes are on the crystal's structure and ground state.", "The electrons with a U may settle in several states, and this is the lowest that a search found in this cell."]}, "run_times": {"this_property": ["r²SCAN+U single point with electric field gradients (20 atoms, 180 k-points, spin-polarised): 17 s on 16 vCPUs (AMD EPYC).", "r²SCAN+U single point (20 atoms, 180 k-points, spin-polarised): 18 s on 16 vCPUs (AMD EPYC).", "Together these used 9.3 vCPU-minutes."]}}